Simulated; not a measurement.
{"material": "amorphous Sc₀.₉Si₀.₁O₁.₅₅ on Ge", "family": "amorphous insulators on silicon, germanium and other cubic channels", "design": {"channel": "Ge", "host": "Sc", "guest": "Si", "share": 0.1, "nitrogen": 0}, "what": "one periodic stack of amorphous Sc₀.₉Si₀.₁O₁.₅₅ and Ge(001), with two interfaces", "formula": "Sc46Ge88O95Si5", "method": "A stack is periodic, with two abrupt interfaces on Ge(001), and has no native oxide, interlayer, hydrogen or fixed charge. The insulator has just enough extra anions to take the electrons of the faces' cut bonds. The insulator was melted and quenched between the faces by the learned potential PET-MAD, with every mass set to 25 u, under restraints that keep the channel whole, its back bonds free of anions, the anions apart and the film unpolarised. Then r²SCAN relaxed it for up to about eight steps at one k-point, with the channel's inner planes held, and lined up the two sides by the potentials at their atoms. The insulator's edges are medians over 6 cells of the glass alone, which PET-MAD quenched and r²SCAN relaxed. They are from PBE0 with 1/ε∞ of exact exchange, in one snapshot of PET-MAD's zero-point and 300 K vibrations. The channel's edges are HSE06's at r²SCAN's lattice, with the valence edge raised as spin–orbit coupling raises r²SCAN's. The code is our DFT code, but for the channel's lattice and spin–orbit shift and the glass's ε∞, which are VASP's.", "check_against_measurements": {"summary": "This method failed its check, against internal photoemission from one group on 12 channels and photoemission from seven groups on silicon. Between channels, a change in the insulator's conduction edge over the channel's valence edge was 0.68 eV off (root mean square), where 0.5 was allowed and predicting no change gives 0.70. A change of insulator was 0.69 eV off for electrons, against 0.64, and 0.87 for holes, against 0.92. Without silica, both were about twice as far off as predicting no change. Against internal photoemission, the conduction edges of insulators other than silica lay 0.5 eV too low on silicon, on average, and 0.5 eV too high on germanium. Barriers for holes were 0.7 eV too high on average, and Al₂O₃'s and HfO₂'s on silicon 0.9 to 2.3 eV too high. Nine of the alloy channels weren't compared, SiGe among them. The channel's gap, which the barrier for electrons subtracts, is unchecked, as are the density, the permittivity and the bonds.", "properties": {}}, "caveats": ["The potential feels no long-range field, and it sets where the ions near the interface end up, and so the interface's dipole. Melting eight pairs again in r²SCAN moved their mean barriers by up to 0.7 eV, and the standard errors leave that out.", "A stack has a gap if r²SCAN gives it over 0.3 eV at its one k-point. The others are averaged in, and the mean is unsound if they are the majority.", "By our own rule, a cell is partly crystallised if its cations' strongest Bragg peak is over half a perfect crystal's. Glassy ones have 0.15 to 0.4 of it, and some lie between.", "The hybrid's gaps of these glasses can miss those of real films by about 2 eV either way. Silica's is 9.9 eV against a measured 8.9 (Afanas'ev and Stesmans, 2000)."], "this_stack": {"electron_barrier_ev": 2.557, "hole_barrier_ev": 2.99, "r2scan_gap_at_one_k_point_ev": 0.919}, "mean_of_all_stacks": {"electron_barrier_ev": 2.88, "hole_barrier_ev": 2.667, "percent_with_a_gap": 100.0}, "partly_crystallised": false, "strongest_bragg_peak_of_the_cations": 0.243, "mean_atom_of_the_channel_faces": {"bonds_to_insulator_anions": 2.062, "bonds_to_insulator_cations": 0.0, "bonds_along_the_face": 0.0, "share_with_under_four_bonds": 0.0}, "largest_force_left_ev_angstrom": 0.059, "quench_ps": 13.8, "structure_from_learned_potential": {"lattice_angstrom": [[11.361, 0.0, 0.0], [0.0, 11.361, 0.0], [0.0, 0.0, 31.428]], "sites_fractional": [["Ge", 0.0342, 0.0246, 0.4571], ["Ge", 0.2383, 0.2411, 0.4485], ["Ge", 0.0053, 0.5133, 0.4421], ["Ge", 0.2078, 0.7185, 0.4555], ["Ge", 0.5187, 0.0148, 0.4525], ["Ge", 0.7215, 0.2328, 0.4539], ["Ge", 0.5131, 0.5326, 0.462], ["Ge", 0.7297, 0.7393, 0.4506], ["Ge", 0.127, 0.3758, 0.4026], ["Ge", 0.3775, 0.1224, 0.4073], ["Ge", 0.1257, 0.8765, 0.409], ["Ge", 0.3678, 0.6261, 0.4121], ["Ge", 0.6135, 0.3821, 0.4118], ["Ge", 0.8768, 0.1232, 0.4124], ["Ge", 0.6238, 0.8778, 0.4058], ["Ge", 0.8661, 0.6318, 0.4039], ["Ge", 0.9959, 0.2475, 0.3626], ["Ge", 0.2516, 0.9973, 0.3625], ["Ge", 0.9988, 0.7553, 0.362], ["Ge", 0.2554, 0.5021, 0.3617], ["Ge", 0.4984, 0.253, 0.3632], ["Ge", 0.7537, 0.0014, 0.3632], ["Ge", 0.4946, 0.7495, 0.3638], ["Ge", 0.7453, 0.4966, 0.3627], ["Ge", 0.125, 0.125, 0.3163], ["Ge", 0.375, 0.375, 0.3163], ["Ge", 0.125, 0.625, 0.3163], ["Ge", 0.375, 0.875, 0.3163], ["Ge", 0.625, 0.125, 0.3163], ["Ge", 0.875, 0.375, 0.3163], ["Ge", 0.625, 0.625, 0.3163], ["Ge", 0.875, 0.875, 0.3163], ["Ge", 0.0, 0.0, 0.2711], ["Ge", 0.25, 0.25, 0.2711], ["Ge", 0.0, 0.5, 0.2711], ["Ge", 0.25, 0.75, 0.2711], ["Ge", 0.5, 0.0, 0.2711], ["Ge", 0.75, 0.25, 0.2711], ["Ge", 0.5, 0.5, 0.2711], ["Ge", 0.75, 0.75, 0.2711], ["Ge", 0.125, 0.375, 0.2259], ["Ge", 0.375, 0.125, 0.2259], ["Ge", 0.125, 0.875, 0.2259], ["Ge", 0.375, 0.625, 0.2259], ["Ge", 0.625, 0.375, 0.2259], ["Ge", 0.875, 0.125, 0.2259], ["Ge", 0.625, 0.875, 0.2259], ["Ge", 0.875, 0.625, 0.2259], ["Ge", 0.0, 0.25, 0.1807], ["Ge", 0.25, 0.0, 0.1807], ["Ge", 0.0, 0.75, 0.1807], ["Ge", 0.25, 0.5, 0.1807], ["Ge", 0.5, 0.25, 0.1807], ["Ge", 0.75, 0.0, 0.1807], ["Ge", 0.5, 0.75, 0.1807], ["Ge", 0.75, 0.5, 0.1807], ["Ge", 0.125, 0.125, 0.1356], ["Ge", 0.375, 0.375, 0.1356], ["Ge", 0.125, 0.625, 0.1356], ["Ge", 0.375, 0.875, 0.1356], ["Ge", 0.625, 0.125, 0.1356], ["Ge", 0.875, 0.375, 0.1356], ["Ge", 0.625, 0.625, 0.1356], ["Ge", 0.875, 0.875, 0.1356], ["Ge", 0.0027, 0.9972, 0.0891], ["Ge", 0.2537, 0.2469, 0.0888], ["Ge", 0.0055, 0.4923, 0.0895], ["Ge", 0.2563, 0.7466, 0.0889], ["Ge", 0.5035, 0.9993, 0.0855], ["Ge", 0.7542, 0.2441, 0.0863], ["Ge", 0.5066, 0.4932, 0.0908], ["Ge", 0.7549, 0.7485, 0.0883], ["Ge", 0.1252, 0.3647, 0.043], ["Ge", 0.3782, 0.1303, 0.0387], ["Ge", 0.1348, 0.8745, 0.0436], ["Ge", 0.3848, 0.6165, 0.0459], ["Ge", 0.6287, 0.3747, 0.0414], ["Ge", 0.8925, 0.1266, 0.0401], ["Ge", 0.6434, 0.8815, 0.0396], ["Ge", 0.8826, 0.6144, 0.0441], ["Ge", 0.0301, 0.2313, 0.9848], ["Ge", 0.2322, 0.0189, 0.9947], ["Ge", 0.001, 0.7503, 0.0009], ["Ge", 0.2646, 0.4861, 0.0003], ["Ge", 0.4822, 0.2818, 0.9921], ["Ge", 0.7969, 0.9812, 0.9893], ["Ge", 0.5408, 0.7161, 0.0051], ["Ge", 0.753, 0.5029, 0.9944], ["O", 0.1922, 0.2323, 0.743], ["Sc", 0.5567, 0.2107, 0.7976], ["Sc", 0.458, 0.4387, 0.8419], ["O", 0.6025, 0.5114, 0.8818], ["Sc", 0.5879, 0.8418, 0.6107], ["Sc", 0.9652, 0.3419, 0.9042], ["Sc", 0.5122, 0.6118, 0.5754], ["O", 0.6554, 0.7069, 0.5726], ["O", 0.1119, 0.4356, 0.6627], ["O", 0.6524, 0.6807, 0.7191], ["O", 0.9068, 0.2189, 0.9502], ["O", 0.9796, 0.5759, 0.7979], ["Sc", 0.6526, 0.1407, 0.5497], ["O", 0.8336, 0.3672, 0.7087], ["O", 0.1223, 0.1532, 0.4745], ["O", 0.5807, 0.4838, 0.6923], ["Sc", 0.3905, 0.3648, 0.5482], ["O", 0.306, 0.9594, 0.7353], ["Sc", 0.672, 0.3569, 0.9036], ["O", 0.7235, 0.9073, 0.6455], ["O", 0.2601, 0.7698, 0.8926], ["Sc", 0.1631, 0.0872, 0.8945], ["Sc", 0.4189, 0.057, 0.7015], ["Sc", 0.9099, 0.163, 0.5897], ["O", 0.4227, 0.1603, 0.758], ["O", 0.5221, 0.9927, 0.908], ["Sc", 0.352, 0.7677, 0.651], ["Sc", 0.9854, 0.7131, 0.749], ["Sc", 0.1433, 0.478, 0.8132], ["Si", 0.0552, 0.2208, 0.7596], ["O", 0.7416, 0.5346, 0.7919], ["O", 0.5747, 0.0116, 0.5855], ["O", 0.3518, 0.5203, 0.8832], ["O", 0.0186, 0.3465, 0.7805], ["O", 0.974, 0.8366, 0.7005], ["O", 0.4236, 0.7667, 0.5821], ["Sc", 0.6541, 0.0762, 0.6456], ["O", 0.9499, 0.3074, 0.5458], ["O", 0.9178, 0.292, 0.6389], ["O", 0.7271, 0.1874, 0.6042], ["O", 0.5045, 0.1839, 0.6549], ["O", 0.0957, 0.4638, 0.8782], ["Sc", 0.8165, 0.6328, 0.5842], ["Sc", 0.6186, 0.932, 0.8532], ["O", 0.0303, 0.7159, 0.9469], ["O", 0.2429, 0.4959, 0.7551], ["O", 0.2834, 0.3021, 0.4973], ["O", 0.4871, 0.7516, 0.9546], ["O", 0.0172, 0.9621, 0.8838], ["Sc", 0.2459, 0.385, 0.9111], ["O", 0.8159, 0.0612, 0.5444], ["O", 0.5098, 0.3803, 0.778], ["O", 0.8014, 0.4989, 0.5434], ["Sc", 0.8977, 0.8747, 0.645], ["Sc", 0.4167, 0.0913, 0.6036], ["Sc", 0.3075, 0.6745, 0.767], ["O", 0.3646, 0.3806, 0.9733], ["Si", 0.854, 0.3872, 0.5201], ["O", 0.7865, 0.1435, 0.6899], ["O", 0.3698, 0.671, 0.706], ["O", 0.8948, 0.7944, 0.5866], ["O", 0.7926, 0.4493, 0.9438], ["O", 0.1023, 0.3345, 0.9485], ["Sc", 0.8793, 0.9015, 0.5352], ["Sc", 0.9155, 0.485, 0.6617], ["Sc", 0.9178, 0.8323, 0.9105], ["O", 0.2423, 0.0045, 0.8442], ["Sc", 0.8828, 0.4614, 0.7628], ["O", 0.2189, 0.3898, 0.57], ["O", 0.2893, 0.9964, 0.5748], ["O", 0.3009, 0.2134, 0.9015], ["O", 0.649, 0.6184, 0.9774], ["Sc", 0.1572, 0.8385, 0.8389], ["O", 0.1579, 0.7049, 0.7285], ["O", 0.8036, 0.9823, 0.7497], ["O", 0.2542, 0.7668, 0.5046], ["O", 0.9315, 0.5726, 0.7152], ["O", 0.9725, 0.0197, 0.6251], ["O", 0.2024, 0.8762, 0.6549], ["O", 0.8068, 0.2767, 0.8783], ["Sc", 0.4647, 0.154, 0.8932], ["O", 0.2124, 0.546, 0.9527], ["O", 0.4589, 0.9466, 0.4964], ["O", 0.1024, 0.6074, 0.4711], ["O", 0.5853, 0.8745, 0.794], ["O", 0.457, 0.5968, 0.8008], ["O", 0.1157, 0.1022, 0.9697], ["O", 0.4696, 0.5067, 0.5162], ["Sc", 0.5883, 0.5377, 0.7617], ["O", 0.3272, 0.8161, 0.8067], ["Sc", 0.8538, 0.6621, 0.8329], ["O", 0.4696, 0.4486, 0.6012], ["O", 0.6197, 0.1233, 0.4765], ["O", 0.6061, 0.0289, 0.7138], ["Sc", 0.6925, 0.836, 0.7514], ["O", 0.5543, 0.2524, 0.9428], ["O", 0.9214, 0.4183, 0.4754], ["O", 0.0971, 0.1581, 0.5801], ["O", 0.0347, 0.1977, 0.8782], ["O", 0.5407, 0.6787, 0.6434], ["O", 0.2823, 0.9754, 0.9442], ["O", 0.6233, 0.6398, 0.4721], ["Sc", 0.3356, 0.3348, 0.7614], ["Si", 0.8823, 0.2509, 0.6859], ["Sc", 0.1247, 0.2675, 0.5366], ["O", 0.7452, 0.2932, 0.5069], ["O", 0.2063, 0.6403, 0.8251], ["Sc", 0.3739, 0.6802, 0.8533], ["O", 0.0096, 0.107, 0.7832], ["O", 0.4558, 0.9349, 0.6509], ["O", 0.2515, 0.6222, 0.633], ["O", 0.7975, 0.8086, 0.4926], ["Sc", 0.486, 0.3654, 0.6564], ["O", 0.7685, 0.7385, 0.886], ["O", 0.5157, 0.7751, 0.8742], ["O", 0.0221, 0.9501, 0.5046], ["Sc", 0.9181, 0.9639, 0.7998], ["O", 0.3331, 0.3713, 0.6882], ["O", 0.8887, 0.8506, 0.9817], ["O", 0.7072, 0.1927, 0.7678], ["O", 0.8372, 0.7799, 0.7868], ["Si", 0.7227, 0.0902, 0.7344], ["O", 0.794, 0.9933, 0.9332], ["O", 0.2938, 0.3654, 0.8217], ["Sc", 0.4048, 0.8684, 0.9192], ["Sc", 0.6206, 0.6657, 0.9096], ["Sc", 0.8766, 0.1069, 0.8905], ["Sc", 0.3532, 0.8716, 0.5372], ["Sc", 0.1503, 0.8783, 0.7161], ["O", 0.0037, 0.7291, 0.8657], ["O", 0.0067, 0.2111, 0.7083], ["Sc", 0.1375, 0.6356, 0.9026], ["O", 0.9717, 0.5586, 0.6076], ["O", 0.7549, 0.583, 0.6462], ["O", 0.5457, 0.2865, 0.8585], ["Si", 0.6341, 0.6094, 0.6741], ["O", 0.4718, 0.2149, 0.5609], ["O", 0.2659, 0.1312, 0.6519], ["O", 0.791, 0.9997, 0.8455], ["Sc", 0.1573, 0.0205, 0.6171], ["Sc", 0.2375, 0.5501, 0.6936], ["Sc", 0.3654, 0.9889, 0.7977], ["O", 0.5022, 0.0683, 0.8326], ["Sc", 0.184, 0.2717, 0.6785], ["Sc", 0.1405, 0.5158, 0.6052], ["O", 0.0649, 0.8629, 0.7842]]}, "structure_after_r2scan": {"lattice_angstrom": [[11.361, 0.0, 0.0], [0.0, 11.361, 0.0], [0.0, 0.0, 31.428]], "sites_fractional": [["Ge", 0.0276, 0.0259, 0.4554], ["Ge", 0.2316, 0.2414, 0.4488], ["Ge", 0.0187, 0.5158, 0.4451], ["Ge", 0.2151, 0.7296, 0.4519], ["Ge", 0.5218, 0.0221, 0.4544], ["Ge", 0.723, 0.24, 0.4511], ["Ge", 0.5074, 0.5327, 0.4621], ["Ge", 0.7264, 0.7363, 0.4531], ["Ge", 0.1284, 0.3778, 0.402], ["Ge", 0.3754, 0.1236, 0.409], ["Ge", 0.122, 0.8808, 0.4076], ["Ge", 0.3688, 0.6279, 0.4108], ["Ge", 0.6107, 0.3845, 0.4111], ["Ge", 0.8742, 0.1261, 0.4115], ["Ge", 0.6255, 0.8796, 0.408], ["Ge", 0.8664, 0.6267, 0.408], ["Ge", 0.9963, 0.2485, 0.3619], ["Ge", 0.252, 0.9984, 0.3619], ["Ge", 0.996, 0.752, 0.3625], ["Ge", 0.2566, 0.5032, 0.3606], ["Ge", 0.497, 0.2527, 0.3629], ["Ge", 0.7529, 0.0015, 0.3626], ["Ge", 0.4973, 0.7515, 0.3635], ["Ge", 0.7462, 0.4976, 0.3627], ["Ge", 0.125, 0.125, 0.3163], ["Ge", 0.375, 0.375, 0.3163], ["Ge", 0.125, 0.625, 0.3163], ["Ge", 0.375, 0.875, 0.3163], ["Ge", 0.625, 0.125, 0.3163], ["Ge", 0.875, 0.375, 0.3163], ["Ge", 0.625, 0.625, 0.3163], ["Ge", 0.875, 0.875, 0.3163], ["Ge", 0.0, 0.0, 0.2711], ["Ge", 0.25, 0.25, 0.2711], ["Ge", 0.0, 0.5, 0.2711], ["Ge", 0.25, 0.75, 0.2711], ["Ge", 0.5, 0.0, 0.2711], ["Ge", 0.75, 0.25, 0.2711], ["Ge", 0.5, 0.5, 0.2711], ["Ge", 0.75, 0.75, 0.2711], ["Ge", 0.125, 0.375, 0.2259], ["Ge", 0.375, 0.125, 0.2259], ["Ge", 0.125, 0.875, 0.2259], ["Ge", 0.375, 0.625, 0.2259], ["Ge", 0.625, 0.375, 0.2259], ["Ge", 0.875, 0.125, 0.2259], ["Ge", 0.625, 0.875, 0.2259], ["Ge", 0.875, 0.625, 0.2259], ["Ge", 0.0, 0.25, 0.1807], ["Ge", 0.25, 0.0, 0.1807], ["Ge", 0.0, 0.75, 0.1807], ["Ge", 0.25, 0.5, 0.1807], ["Ge", 0.5, 0.25, 0.1807], ["Ge", 0.75, 0.0, 0.1807], ["Ge", 0.5, 0.75, 0.1807], ["Ge", 0.75, 0.5, 0.1807], ["Ge", 0.125, 0.125, 0.1356], ["Ge", 0.375, 0.375, 0.1356], ["Ge", 0.125, 0.625, 0.1356], ["Ge", 0.375, 0.875, 0.1356], ["Ge", 0.625, 0.125, 0.1356], ["Ge", 0.875, 0.375, 0.1356], ["Ge", 0.625, 0.625, 0.1356], ["Ge", 0.875, 0.875, 0.1356], ["Ge", 0.9996, 0.9989, 0.0897], ["Ge", 0.2507, 0.2502, 0.0897], ["Ge", 0.0029, 0.4944, 0.0904], ["Ge", 0.2538, 0.7494, 0.0899], ["Ge", 0.5011, 0.0008, 0.0868], ["Ge", 0.7512, 0.2453, 0.0874], ["Ge", 0.5032, 0.496, 0.0912], ["Ge", 0.7531, 0.7499, 0.089], ["Ge", 0.1202, 0.3674, 0.044], ["Ge", 0.3739, 0.1315, 0.0402], ["Ge", 0.1309, 0.8759, 0.0443], ["Ge", 0.3792, 0.6192, 0.0467], ["Ge", 0.6238, 0.3756, 0.0423], ["Ge", 0.8878, 0.1297, 0.0413], ["Ge", 0.638, 0.8822, 0.0412], ["Ge", 0.8785, 0.6155, 0.0447], ["Ge", 0.0208, 0.2371, 0.9881], ["Ge", 0.2249, 0.0244, 0.9971], ["Ge", 0.9942, 0.7541, 0.003], ["Ge", 0.2576, 0.4894, 0.0026], ["Ge", 0.4731, 0.2851, 0.9945], ["Ge", 0.7895, 0.9831, 0.9933], ["Ge", 0.5328, 0.7212, 0.0073], ["Ge", 0.743, 0.5077, 0.9961], ["O", 0.1755, 0.2385, 0.7446], ["Sc", 0.5389, 0.2148, 0.7992], ["Sc", 0.4416, 0.4445, 0.8432], ["O", 0.5849, 0.5154, 0.8847], ["Sc", 0.5739, 0.8407, 0.614], ["Sc", 0.9503, 0.3474, 0.9074], ["Sc", 0.4967, 0.6135, 0.5764], ["O", 0.641, 0.7074, 0.5752], ["O", 0.0949, 0.4392, 0.6643], ["O", 0.6402, 0.6798, 0.7202], ["O", 0.8967, 0.2222, 0.9537], ["O", 0.9663, 0.5819, 0.8001], ["Sc", 0.6315, 0.1293, 0.5504], ["O", 0.8183, 0.3722, 0.7114], ["O", 0.1121, 0.1554, 0.473], ["O", 0.5647, 0.4842, 0.6932], ["Sc", 0.3747, 0.3662, 0.5486], ["O", 0.2854, 0.9673, 0.7369], ["Sc", 0.6553, 0.3601, 0.9053], ["O", 0.708, 0.9108, 0.6488], ["O", 0.2493, 0.7754, 0.8945], ["Sc", 0.1475, 0.0923, 0.8977], ["Sc", 0.4038, 0.0592, 0.7034], ["Sc", 0.8918, 0.1666, 0.5905], ["O", 0.4042, 0.1662, 0.7599], ["O", 0.5095, 0.9979, 0.9091], ["Sc", 0.3322, 0.7735, 0.651], ["Sc", 0.9721, 0.7181, 0.7506], ["Sc", 0.1294, 0.4858, 0.8146], ["Si", 0.039, 0.2265, 0.7618], ["O", 0.7278, 0.5406, 0.7944], ["O", 0.5558, 0.0111, 0.5895], ["O", 0.3332, 0.5278, 0.8839], ["O", 0.0043, 0.3529, 0.7826], ["O", 0.9564, 0.8421, 0.7024], ["O", 0.411, 0.7699, 0.5836], ["Sc", 0.6364, 0.0796, 0.6473], ["O", 0.9317, 0.3153, 0.5537], ["O", 0.8995, 0.2939, 0.6412], ["O", 0.707, 0.186, 0.6041], ["O", 0.4851, 0.1862, 0.6573], ["O", 0.0823, 0.47, 0.8805], ["Sc", 0.8067, 0.6399, 0.5831], ["Sc", 0.6048, 0.9359, 0.8543], ["O", 0.0208, 0.7191, 0.949], ["O", 0.2285, 0.5047, 0.7568], ["O", 0.2694, 0.3042, 0.4981], ["O", 0.4778, 0.758, 0.957], ["O", 0.0036, 0.9708, 0.8913], ["Sc", 0.2303, 0.3902, 0.9128], ["O", 0.7992, 0.0607, 0.5454], ["O", 0.4945, 0.3854, 0.78], ["O", 0.806, 0.5175, 0.5372], ["Sc", 0.8829, 0.8816, 0.6466], ["Sc", 0.3976, 0.0972, 0.6058], ["Sc", 0.2941, 0.6828, 0.7675], ["O", 0.3559, 0.3827, 0.9764], ["Si", 0.8617, 0.3986, 0.5203], ["O", 0.7666, 0.1501, 0.6918], ["O", 0.3522, 0.6768, 0.7063], ["O", 0.8826, 0.8012, 0.5886], ["O", 0.779, 0.4531, 0.9455], ["O", 0.0883, 0.3419, 0.9512], ["Sc", 0.8704, 0.9047, 0.5358], ["Sc", 0.8983, 0.4892, 0.6632], ["Sc", 0.9054, 0.8362, 0.9134], ["O", 0.2232, 0.0094, 0.8471], ["Sc", 0.8692, 0.4674, 0.7648], ["O", 0.2025, 0.3889, 0.5714], ["O", 0.2784, 0.9964, 0.5758], ["O", 0.286, 0.2201, 0.9036], ["O", 0.6403, 0.6242, 0.9799], ["Sc", 0.1428, 0.8413, 0.8402], ["O", 0.1432, 0.7129, 0.7299], ["O", 0.789, 0.9876, 0.7507], ["O", 0.2708, 0.7852, 0.4989], ["O", 0.9191, 0.5768, 0.717], ["O", 0.957, 0.0277, 0.6279], ["O", 0.1841, 0.8829, 0.6557], ["O", 0.7929, 0.28, 0.882], ["Sc", 0.4486, 0.158, 0.8947], ["O", 0.2051, 0.5494, 0.955], ["O", 0.4781, 0.9685, 0.5036], ["O", 0.1139, 0.6187, 0.4704], ["O", 0.5831, 0.8716, 0.7962], ["O", 0.4429, 0.6025, 0.802], ["O", 0.1094, 0.11, 0.9734], ["O", 0.4605, 0.5056, 0.5162], ["Sc", 0.575, 0.5414, 0.7633], ["O", 0.3147, 0.8245, 0.8083], ["Sc", 0.8409, 0.6683, 0.8346], ["O", 0.4503, 0.4515, 0.6022], ["O", 0.6215, 0.1363, 0.4762], ["O", 0.5883, 0.0334, 0.7165], ["Sc", 0.6834, 0.8373, 0.7515], ["O", 0.5401, 0.2548, 0.9445], ["O", 0.9748, 0.4182, 0.4873], ["O", 0.0772, 0.1535, 0.5751], ["O", 0.0201, 0.2035, 0.8816], ["O", 0.5253, 0.6796, 0.6452], ["O", 0.2743, 0.9821, 0.9467], ["O", 0.613, 0.6428, 0.4729], ["Sc", 0.32, 0.3413, 0.7622], ["Si", 0.865, 0.2554, 0.6884], ["Sc", 0.1043, 0.2759, 0.5349], ["O", 0.7593, 0.313, 0.4996], ["O", 0.1917, 0.6494, 0.8265], ["Sc", 0.3619, 0.6883, 0.8538], ["O", 0.9947, 0.114, 0.7867], ["O", 0.4383, 0.9357, 0.6544], ["O", 0.2318, 0.6259, 0.6338], ["O", 0.7877, 0.7987, 0.4979], ["Sc", 0.467, 0.3687, 0.6575], ["O", 0.758, 0.7385, 0.8888], ["O", 0.5039, 0.7799, 0.8762], ["O", 0.0091, 0.951, 0.5026], ["Sc", 0.9014, 0.9691, 0.8007], ["O", 0.3153, 0.3758, 0.6901], ["O", 0.8823, 0.8547, 0.985], ["O", 0.6908, 0.1943, 0.7708], ["O", 0.8268, 0.7853, 0.7881], ["Si", 0.7056, 0.0944, 0.7362], ["O", 0.7808, 0.9961, 0.9375], ["O", 0.2788, 0.3712, 0.8227], ["Sc", 0.3933, 0.8726, 0.921], ["Sc", 0.6076, 0.67, 0.9117], ["Sc", 0.8648, 0.1102, 0.8945], ["Sc", 0.3571, 0.8827, 0.5376], ["Sc", 0.1314, 0.8867, 0.7166], ["O", 0.9926, 0.7383, 0.8676], ["O", 0.9882, 0.2144, 0.7111], ["Sc", 0.1287, 0.64, 0.9045], ["O", 0.956, 0.5628, 0.6093], ["O", 0.7399, 0.5845, 0.6469], ["O", 0.5291, 0.2908, 0.8603], ["Si", 0.6196, 0.6094, 0.6751], ["O", 0.4561, 0.216, 0.5626], ["O", 0.2443, 0.1388, 0.6505], ["O", 0.7807, 0.0004, 0.8489], ["Sc", 0.1397, 0.0256, 0.6155], ["Sc", 0.2185, 0.5572, 0.695], ["Sc", 0.3407, 0.001, 0.7995], ["O", 0.4844, 0.0699, 0.8333], ["Sc", 0.1662, 0.2768, 0.6799], ["Sc", 0.1234, 0.5158, 0.6064], ["O", 0.0505, 0.8697, 0.7858]]}, "definitions": "The barrier for holes is the channel's valence edge less the insulator's, and that for electrons is the insulator's conduction edge less the channel's. By our own rule, the glass's valence edge passes over one filled level for every 20 anions, which in oxides usually puts it 0.2 to 0.7 eV under the highest, and with nitrogen can put it further. Its conduction edge passes over up to as many empty levels that are spread over fewer than ten atoms.", "run_times": ["r²SCAN and HSE06 on the channel's crystal in our DFT code (8 atoms): 44 s on 16 vCPUs (Intel Xeon).", "melt, quench and vibrations of the glass with PET-MAD, 6 runs (107 atoms): 1,843 to 2,151 s each on 4 vCPUs (AMD EPYC).", "r²SCAN relaxation of the glass in our DFT code, 6 runs (107 atoms): 164 to 900 s each on 16 vCPUs (AMD EPYC, Intel Xeon).", "levels of the glass in our DFT code, once with HSE06 and twice with dielectric-dependent PBE0, 6 runs (107 atoms): 231 to 603 s each on 16 vCPUs (AMD EPYC, Intel Xeon).", "melt and quench of the insulator on the channel with PET-MAD, 10 runs (234 atoms): 520 to 1,463 s each on 16 vCPUs (AMD EPYC, Intel Xeon).", "r²SCAN relaxation of the stack in our DFT code, 10 runs (234 atoms): 180 to 473 s each on 16 vCPUs (AMD EPYC, Intel Xeon)."]}